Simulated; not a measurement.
{"formula": "K2LiInAs2", "space_group": "Cmce", "property": "point defect", "of": {"defect": "K vacancy", "site": ["K", "8e", 0.25, 0.1766, 0.25]}, "method": {"name": "HSE06 supercell at one k-point, with the atoms held where r²SCAN+rVV10 left them after a search in PBEsol, and corrected for its size", "program": "VASP 6.6.1, with our DFT code for the band gap and the permittivities, and pydefect 0.10.1 for the correction"}, "notes": ["A shallow level's depth isn't the hybrid's own, since the model takes its mass and permittivity from the study in r²SCAN.", "The remaining notes are on the crystal's structure and ground state.", "The gap in r²SCAN+rVV10 is typically 20 to 30% too narrow, by our tests."], "caution": "Some of these results are doubtful; see the notes after them.", "structure": {"cell": {"a": 12.818, "b": 15.461, "c": 6.367}, "sites": [["K", "8e", 0.25, 0.1766, 0.25], ["K", "8f", 0, 0.1741, 0.7263], ["Li", "8d", 0.3805, 0, 0], ["In", "8d", 0.1319, 0, 0], ["As", "8e", 0.25, 0.3987, 0.25], ["As", "8f", 0, 0.0984, 0.2312]], "relaxed_in": "r²SCAN+rVV10", "starting_structure": "a measured one from the Crystallography Open Database"}, "values": {"host_band_gap_eV": 1.42, "stable_charges": [0, -1], "transition_levels": [{"charges": "0/-1", "above_valence_band_eV": 0.07, "below_conduction_band_eV": 1.35, "kind": "shallow acceptor"}]}, "ground_state": {"method": "r²SCAN+rVV10", "program": "our DFT code", "energy_above_hull_meV_per_atom": 0, "magnetic_order": "none"}, "notes_on_the_results": {"notes": ["Charges from +1 to −1 were calculated, in a supercell of 48 atoms whose images lie 11.9 Å apart. There, at one mean-value k-point, away from Γ, VASP relaxed six defect structures with PBEsol, and then, with r²SCAN+rVV10, the best at each charge that the defect held. A relaxation stops, often at its first step in the second functional, once it is predicted to gain under 4 meV more in the first or 8 meV in the second, and that gain is counted. One that runs out of steps may have up to 50 meV left. The size correction (after Kumagai and Oba) uses a static permittivity of 9.0 to 14.0 by axis. Of two sites it is on the one that is lowest at a charge of −1, by 0.12 eV in PBEsol. Its other charges were started only there, and on another site its levels may differ.", "VASP then ran HSE06 on two of the defect's structures and on the perfect cell, with the atoms held. Those are the states that were stable in r²SCAN or might become so, and the hybrid hasn't tested any other charge. The valence-band top is the perfect cell's highest level, moved by r²SCAN's step from its k-point to the true top, and the gap of 1.4 eV is HSE06's by our DFT code.", "As the Fermi level rises through the gap, the defect's charge goes from 0 to −1. (0/−1) is shallow: no deeper state of its hole was found, and a hydrogen-like model with a calculated band mass of 0.65 free-electron masses binds it by roughly 0.066 eV. No positive state was found to be stable in the gap.", "Counting from the valence-band top, the study from r²SCAN+rVV10's energies, in the same gap, has (0/−1) shallow, about 0.066 eV from the valence-band top by a hydrogen-like model.", "At a charge of −1, its 5 nearest As (at first 3.39 to 3.43 Å away) move about 0.05 Å outwards, its 2 nearest In (at first 3.50 Å away) move about 0.1 Å inwards, its 2 nearest Li (at first 3.58 Å away) move about 0.05 Å inwards, and its 4 nearest K (at first 3.91 to 3.95 Å away) move about 0.15 Å inwards.", "In HSE06 some of the charge is in a band at a charge of 0, so that state is left out.", "These further numbers aren't settled. A state at a charge of 0 isn't counted, since some of the charge is in a band. If it is counted, then by HSE06's own states, at 0 and −1, (0/−1) lies 0.08 eV inside the valence band. The energy of so spread a hole depends on the cell. At its one k-point, the perfect crystal's highest filled level lies 0.39 eV below the valence-band top, and the hole gains up to 0.10 eV by exchange with itself."], "on_the_method": {"known_error": "This sort of defect wasn't checked systematically, but donors' levels deeper than 0.1 eV were 0.3 eV from measured ones on average, and anion vacancies' 0.5 eV."}}, "run_times": {"this_property": ["Our DFT code, r²SCAN single point (24 atoms, 16 k-points): 22 s on 4 vCPUs (AMD EPYC).", "Our DFT code, r²SCAN single point (24 atoms, 72 k-points): 12 s on 16 vCPUs (AMD EPYC).", "Our DFT code, r²SCAN single point with band energies (24 atoms, 16 k-points, bands at 31 k-points): 12 s on 16 vCPUs (AMD EPYC).", "Our DFT code, r²SCAN single point with band energies, 3 runs (24 atoms, 16 k-points): from 27 s (bands at 9 k-points) to 31 s (bands at 5 k-points) on 4 vCPUs (AMD EPYC), summing to 86 s.", "Our DFT code, HSE06 single point with band energies (24 atoms, 45 k-points, bands at 1 k-point): 5.1 min on 32 vCPUs (AMD EPYC).", "Our DFT code, r²SCAN single point with band energies (24 atoms, 45 k-points, bands at 4 k-points): 12 s on 16 vCPUs (AMD EPYC).", "Our DFT code, r²SCAN DFPT Γ-point phonons, permittivity and Born charges with their ground state (24 atoms, 45 k-points, further k-points of its own for the field's response): 2.9 min on 16 vCPUs (AMD EPYC).", "pydefect, finite-size charge corrections, 6 runs: 2 to 3 s each on 4 vCPUs, summing to 13 s.", "Its runs, timed or not, include those on the perfect crystal, and the semilocal search for the defect's structures."]}}